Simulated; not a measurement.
{"formula": "Ge3Te2Se", "space_group": "P-3m1", "property": "Bader charges", "method": {"name": "r²SCAN+rVV10, with Bader's analysis of the density", "program": "our DFT code", "known_error": "In our tests on over 100 crystals, our DFT code's and VASP's mean charges of an element differed by 0.01 e in the median, and by about 0.3 e at most, in perchlorates, where our DFT code's match a calculation with all the electrons."}, "notes": ["Sites are numbered by element in the order of the structure's list, and are given only where an element's atoms differ by 0.05 e or more.", "A Bader charge is not an oxidation state: in a salt it's usually smaller, and in an alloy it also counts how the atoms share the space.", "Our own script averages the atoms' charges, and gives any maximum of the density on a bond between two like atoms of a non-metal or metalloid to those atoms.", "The values leave out spin–orbit coupling.", "The remaining notes are on the crystal's structure and ground state.", "With spin–orbit coupling a gap in r²SCAN+rVV10 is usually too narrow, so it needn't be nearer the real one than the gap without."], "caution": "The crystal's structure or ground state is in some doubt; see the notes after the results.", "values": {"mean_charges_e": {"Ge": 0.51, "Te": -0.43, "Se": -0.69}, "charges_of_unlike_sites_e": {"Ge1": 0.43, "Ge2": 0.56}, "mean_basin_volumes_Å3": {"Ge": 19.2, "Te": 31.7, "Se": 26.5}}, "structure": {"cell": {"a": 4.118, "c": 10.044}, "sites": [["Ge", "1a", 0, 0, 0], ["Ge", "2d", "1/3", "2/3", 0.3473], ["Te", "2d", "1/3", "2/3", 0.8261], ["Se", "1b", 0, 0, 0.5]], "relaxed_in": "r²SCAN+rVV10", "starting_structure": "a calculated one from the Materials Project"}, "ground_state": {"method": "r²SCAN+rVV10", "program": "our DFT code", "energy_above_hull_meV_per_atom": 64, "magnetic_order": "none"}, "notes_on_the_results": {"notes": ["The remaining notes are on the crystal's structure and ground state.", "Another structure of this formula, one from OQMD in space group P3m1, lies 19 meV per atom below the crystal.", "In r²SCAN+rVV10, a gap as narrow as this crystal's is often half the real one, or less."]}, "run_times": {"this_property": ["Our DFT code, r²SCAN+rVV10 single point with Bader charges (6 atoms, 243 k-points): 7 s on 4 vCPUs (AMD EPYC)."]}}